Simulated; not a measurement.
{"formula": "V6AlGe", "space_group": "Pm-3", "property": "electric field gradients and quadrupole couplings", "method": {"name": "r²SCAN", "program": "dft", "known_error": "In our tests on 74 crystals, none a known magnet or with a U, 83 quadrupole couplings lay typically 10% from the measured ones, but small ones can be far off, and in four salts with nearly degenerate d orbitals Fe's Mössbauer splittings were mostly 1.6 to 3 times too large."}, "notes": ["The gradients are for atoms at rest. Vzz is the tensor's principal value of largest size. A coupling is the size of eQVzz/h, for the isotope's tabulated quadrupole moment Q (Stone, IAEA, INDC(NDS)-0833, 2021).", "The gradients are those of the magnetic state, whose order, uneven filling of the orbitals or slight distortion can give a site a gradient or an asymmetry that the structure's symmetry forbids. Where it makes a site's atoms differ, the largest is given. An NQR line leaves out the hyperfine field of that order, which would split it."], "caution": "Some of these results are doubtful; see the notes after them.", "values": {"sites": {"V": {"Vzz_1e21_V_per_m2": -2.66, "asymmetry": 0.97, "Vzz_axis": "along ⟨100⟩", "isotope": "51V", "quadrupole_coupling_size_MHz": 3.34, "highest_NQR_line_MHz": 0.644}, "Al": {"Vzz_1e21_V_per_m2": 0.0}, "Ge": {"Vzz_1e21_V_per_m2": 0.0}}}, "structure": {"cell": {"a": 4.759}, "sites": [["V", "6f", 0.2499, 0, 0.5], ["Al", "1a", 0, 0, 0], ["Ge", "1b", 0.5, 0.5, 0.5]], "relaxed_in": "r²SCAN", "starting_structure": "a calculated one from the Materials Project"}, "ground_state": {"method": "r²SCAN", "program": "dft", "energy_above_hull_meV_per_atom": 53, "magnetic_order": "ferromagnetic", "kind_of_order_is_decided_in_this_method": false}, "notes_on_the_results": {"notes": ["By Löwdin's projections, V's d orbitals hold 4.03 electrons, and dxy + dx²−y² − (dxz + dyz)/2 − dz² is +0.01, with z along the axis of Vzz. These counts move charge from anions to cations, so they compare only between sites with like neighbours, and to about 0.03 electron. A positive imbalance makes Vzz more positive, but uneven p orbitals, which aren't counted, often outweigh it.", "Where the asymmetry is near 1, Vzz's sign and axis say little.", "The remaining notes are on the crystal's structure and ground state.", "The magnetic order is undecided, since the lowest states are too close to rank with confidence. DFT often gives a metal weak moments that the real one lacks, so this one's may not be real."]}, "run_times": {"this_property": ["r²SCAN single point with electric field gradients, 2 runs (8 atoms, spin-polarised): 23 s (2,000 k-points) and 33 s (3,456 k-points) on 16 vCPUs (AMD EPYC).", "r²SCAN single point (8 atoms, 864 k-points, spin-polarised): 38 s on 4 vCPUs (AMD EPYC).", "Together these used 17 vCPU-minutes."]}}